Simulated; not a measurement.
{"formula": "CaCu2O3", "space_group": "Cmmm", "property": "relaxed structure and formation energy", "method": {"name": "r²SCAN+U (U = 3 eV on Cu)", "program": "dft", "known_error": "On oxides, oxysalts and halides of mono- and divalent Cu in our tests, each left out of the fit of its elements' energies, it missed measured formation enthalpies by 0.02 eV per atom on average. Its competing phases and elements may have used one too. Put on one zero, their energies agreed within 0.13 meV per atom in nine of ten, but about one magnetic run in fifty ended in another state."}, "notes": ["A learned potential took the relaxation's first steps, and DFT finished it. No distortion of lower symmetry was looked for, except any that an order of spins or orbitals brings, so the crystal may be unstable against one.", "The hull is built from a list of measured and predicted phases of these elements, in the same method. Most of those were relaxed by a learned potential and then loosely by DFT, which in a few left the potential's cell as it was.", "The energies of the metals with a U, and of O₂, F₂ and Cl₂, each have a shift that is fitted to measured formation enthalpies.", "A label such as O1 counts that element's sites, in the structure's order.", "The formation energy is relative to fcc Ca, Cu's fitted energy and O₂'s fitted energy.", "Its gap is called direct or indirect in the zone of the magnetic cell, which is twice as large as the crystal's primitive cell and folds its bands.", "In our tests on ten oxides and oxychlorides of divalent Cu, the gap in r²SCAN with a U missed measured ones by 0.4 eV on average, and was from 1.0 too narrow to 0.4 too wide.", "r²SCAN+U can choose the wrong magnetic order, or give one to a crystal that really has none."], "caution": "Some of these results are doubtful; see the notes after them.", "values": {"formation_energy_eV_per_atom": -1.612, "energy_above_hull_meV_per_atom": 39, "band_gap_eV": 1.56, "gap_is_direct": false, "least_direct_gap_eV": 2.02, "density_g_per_cm3": 5.01, "volume_Å3_per_atom": 11.88, "magnetic_order": "antiferromagnetic", "kind_of_order_is_decided_in_this_method": true, "net_moment_μB_per_formula_unit": 0.0, "dimensions_of_bonding": 3, "is_polar": false, "nearest_neighbours_Å": {"Cu–O": 1.9, "Ca–O": 2.48}, "neighbours": {"Ca": "8 O (4 at 2.48 and 4 at 2.52 Å) [CaO₈ cube]", "Cu": "4 O (1 at 1.90, 1 at 1.92 and 2 at 1.94 Å) [CuO₄ square]", "O1": "2 Cu at 1.90 Å (180° apart) and 4 Ca at 2.52 Å", "O2": "3 Cu (1 at 1.92 and 2 at 1.94 Å) and 2 Ca at 2.48 Å"}, "shortest_distances_of_other_pairs_Å": {"Cu–Cu": 2.72, "Ca–Cu": 3.16, "Ca–Ca": 3.21}, "lowest_mixture_of_other_formulas": [{"formula": "CaCu3O4", "space_group": "Pm-3n", "share_of_atoms": 0.889, "formation_energy_eV_per_atom": -1.446, "structure_is_from": "the Materials Project"}, {"formula": "CaO", "space_group": "Fm-3m", "share_of_atoms": 0.111, "formation_energy_eV_per_atom": -3.293, "structure_is_from": "the Materials Project"}], "energy_above_that_mixture_meV_per_atom": 39}, "structure": {"cell": {"a": 3.879, "b": 11.436, "c": 3.215}, "sites": [["Ca", "2a", 0, 0, 0], ["Cu", "4j", 0, 0.3336, 0.5], ["O", "2c", 0.5, 0, 0.5], ["O", "4j", 0, 0.1656, 0.5]], "relaxed_in": "r²SCAN+U (U = 3 eV on Cu)", "before_relaxation": {"source": "a calculated one from the Open Quantum Materials Database", "space_group": "Cmmm", "cell": {"a": 3.867, "b": 11.342, "c": 3.203}, "sites": [["Ca", "2a", 0, 0, 0], ["Cu", "4j", 0, 0.3335, 0.5], ["O", "2c", 0.5, 0, 0.5], ["O", "4j", 0, 0.165, 0.5]]}}, "notes_on_the_results": {"notes": ["Another structure of this formula, one from the Materials Project in space group Pmmn, lies 9 meV per atom below the crystal. That structure has a formation energy of −1.621 eV per atom and 12.2 Å³ per atom, and is listed with 12 atoms in its primitive cell. On its own mesh of k-points, that structure's gap is 1.8 eV in r²SCAN+U (a full calculation may find another magnetic order, and a gap that differs by about 1 eV). The Materials Project or the COD lists a sample in that space group.", "The relaxed crystal is itself among the listed phases, one built by analogy.", "Occupations of the d shells' natural orbitals, out of 1 for each spin, with U = 3 eV on Cu: Cu, majority 1.00 × 3, 0.98, 0.97 and minority 1.00 × 3, 0.97, 0.43.", "The electrons with a U may settle in several states, and this is the lowest that a search found in this cell."]}, "run_times": {"relaxation_and_ground_state": ["The learned potential PET-MAD, first guess at the structure, which DFT may not use (6 atoms): 11 s on 4 vCPUs (Intel Xeon).", "r²SCAN+U single point, 17 runs: from 7 s (6 atoms, 336 k-points, light settings) to 36 s (12 atoms, 192 k-points, spin-polarised, light settings) on 4 vCPUs (AMD EPYC), summing to 3.8 min.", "r²SCAN+U single point, 3 runs (12 atoms, spin-polarised): from 7 s (192 k-points, light settings) to 11 s (300 k-points) on 16 vCPUs (AMD EPYC), summing to 25 s.", "r²SCAN+U search for the lowest filling of the orbitals, 2 runs (spin-polarised, light settings): 7 s (12 atoms, 18 k-points) and 26 s (6 atoms, 36 k-points) on 4 vCPUs (AMD EPYC).", "r²SCAN+U relaxation, 2 runs (spin-polarised): 10 s (12 atoms, 60 k-points, 6 steps) and 12 s (6 atoms, 576 k-points, 7 steps) on 16 vCPUs (AMD EPYC).", "r²SCAN+U single point with band energies, 2 runs (12 atoms, 300 k-points, spin-polarised): 13 s (bands at 31 k-points) and 27 s (bands at 115 k-points) on 16 vCPUs.", "Together these used 41 vCPU-minutes."]}}